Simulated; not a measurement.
{"fragment": "(CH3)3CNH2", "formula": "C4H11N", "covered_by": "(Cp)*, 4 in the cell, or 2.3 a nm²", "abbreviations": {"Cp": "cyclopentadienyl, C5H5"}, "face": "Mo(110)", "about": "Part of a network of reactions for the thermal atomic layer deposition of Mo on itself. The slab was cut from the crystal at rev-vdW-DF2's lattice (a = 3.149 Å), and is 6.7 Å thick, with its lowest 50% of atoms held. In rev-vdW-DF2's tests of this slab with Cl, CO and an adatom, a finer k-mesh than the energies' moved an energy of adsorption by up to 0.03 eV (1.5%), a wider cell (where the site was the same) by 0.02 eV (0.8%), and more held layers by 0.02 eV (0.9%), where the percentages are of those energies' mean size. ", "method": "Plane-wave PAW DFT in our DFT code. rev-vdW-DF2 made the structures and vibrations, from starts that learned potentials proposed, and r²SCAN+rVV10, optB88-vdW and RPBE are single points on those structures. optB88-vdW is close kin to rev-vdW-DF2, so their agreement shows little. RPBE has no dispersion, so it binds large fragments too weakly, to the slab and to each other. A star marks what is adsorbed. Energies are electronic, with no zero-point energy unless they say so. PET-MAD ran with D3 dispersion. The slab is Mo100, with its lowest 50 atoms held, in a cell of 1.75 nm² by 25 Å, with a dipole correction. Its k-mesh is 2×2 shifted for structures and 3×3 for energies, which are extrapolated from a Gaussian smearing of 0.2 eV. Each energy had a search for lower electronic states. rev-vdW-DF2's also tested for a magnet, and the other methods have spin only where it found one. In a bond or a structure the slab's atoms are marked (s) and the layer's (l), and z is from the slab's highest atom under the layer alone. Atoms count as bonded within 1.22 times the sum of their covalent radii plus 0.1 Å, and hollows of different stacking aren't told apart. Wavenumbers are with the slab held still, so by the reduced mass the stretch of a bond to one of its atoms is too low, by up to about half where that atom is much the lighter. The layer is held still too, so the stretch of a heavy atom's bond to one of its light atoms can be several times too low. The layer's copies are spectators, and whatever the equation names is added to them. Every structure has that same count, which stay whole on the slab but are arranged anew, and its energy is taken against the layer alone, as its own search arranged it, which needn't be the lowest way. What is added can squeeze the spectators into the rest of a small cell, which can cost more than on a wide face at this coverage. Only a metal atom that is added, bare or in a complex, may bond to spectators, and not if one of its ligands is their like. Any other bond to one counts as another species, and so as another step. Whether such a layer would form, or last at a process's temperature, isn't tested here.", "the_layer_alone_in_rev-vdW-DF2": {"copies_by_their_bonds": {"C to 1 Mo; C to 2 Mo (×4)": 4}}, "known_errors": ["Against 9 binding energies of H, O and small molecules on Ru, Rh and Ir, derived from measurements, the mean absolute error was 0.33 eV (29% of the mean size) in rev-vdW-DF2, 0.49 (43%) in r²SCAN+rVV10, 0.33 (29%) in optB88-vdW and 0.29 (25%) in RPBE. In rev-vdW-DF2, all of them were too strong. RPBE's error is mostly that of NH₃ and two alkanes, which it binds too weakly or not at all. In rev-vdW-DF2, 7 differences between them of over 0.2 eV (0.61 on average) were 25% off, and 100% had the right sign. So rev-vdW-DF2 missed our pass mark (0.2 eV and 25%, with differences under 50% off and 85% right in sign). Trends between faces are barely tested. No measured case had a halogen, a precursor or a large ligand, or was on Mo or a compound.", "That check is of clean faces. Among spectators only two values were checked, water's binding among O on Ru and CO's barrier to burning among O on Rh (with 0.44 of a layer, against the measured 0.5), and the mean absolute error was 0.18 eV (20% of the mean size) in rev-vdW-DF2, 0.33 (37%) in r²SCAN+rVV10, 0.18 (21%) in optB88-vdW and 0.27 (30%) in RPBE. These are too few for a pass.", "A lower arrangement may exist. A fragment that is no step's reactant has seldom had such a start.", "Of 161 random states and tops on covered faces, a search twice as long from another seed found one lower by over 0.1 eV for 29 (18%), by 1.12 eV at most, and only a higher one for 25. It found one for 1 of the 2 that had none.", "In 14 random cases with no spin in the narrower cells, VASP's r²SCAN+rVV10 gave the saddles' heights over their two ends within 0.008 eV of this program's on average (1.0% of their mean size), and 0.04 eV at worst."], "search": "The learned potential PET-MAD relaxed 73 starts, and then 32 changes to the lowest. Another learned potential relaxed the lowest again. DFT relaxed 3 of the proposed structures.", "reaction": "(CH3)3CNH2(g) → (CH3)3CNH2*", "its_energy_eV": {"covered": {"rev-vdW-DF2": -1.05, "r²SCAN+rVV10": -1.18, "optB88-vdW": -1.16, "RPBE": 0.4, "range": "1.58 eV, 167% of their mean size (0.13 eV without RPBE)", "signs": "differ, but only by RPBE's"}, "clean": {"rev-vdW-DF2": -1.34, "r²SCAN+rVV10": -1.49, "optB88-vdW": -1.4, "RPBE": -0.36}}, "rise_from_the_clean_face_eV": {"rev-vdW-DF2": 0.29, "r²SCAN+rVV10": 0.31, "optB88-vdW": 0.24, "RPBE": 0.76, "range": "0.52 eV, 130% of their mean size (0.07 eV without RPBE)", "signs": "agree"}, "in_rev-vdW-DF2": {"bonded": "N to 1 Mo", "bonded_on_the_clean_face": "N to 1 Mo", "bonds_to_the_slab_Å": {"N14–Mo(s)": [2.34]}, "own_bonds_Å": {"C1–C5": 1.52, "C5–C6": 1.54, "C5–C10": 1.52, "C5–N14": 1.5}, "bader_charge_e": 0.0, "bader_charges_e": {"C1": 0.01, "C5": 0.33, "C6": 0.02, "C10": 0.01, "N14": -1.02}, "work_function_eV": {"the_layer_alone": 3.47, "with_it": 3.18}, "wavenumbers_cm-1": "64 71 82 106 132 184 250 297 297 322 363 392 432 492 517 735 862 908 919 936 976 982 1050 1089 1179 1233 1294 1342 1344 1372 1400 1413 1422 1435 1451 1452 1546 2848 2886 2928 2953 2978 2993 2995 3006 3011 3297 3361", "to_the_nearest_spectators_Å": ["H15–H(l) 1.90", "H12–H(l) 2.09", "H2–H(l) 2.41"], "structure_Å": "C1 0.00 0.00 3.30; H2 0.53 0.37 2.40; H3 -0.20 -1.07 3.14; H4 0.66 0.12 4.17; C5 -1.29 0.78 3.52; C6 -1.98 0.31 4.80; H7 -1.35 0.51 5.68; H8 -2.18 -0.78 4.77; H9 -2.94 0.83 4.95; C10 -1.00 2.28 3.60; H11 -0.63 2.64 2.62; H12 -1.91 2.84 3.85; H13 -0.24 2.48 4.37; N14 -2.22 0.52 2.36; H15 -2.50 -0.47 2.39; H16 -3.09 1.04 2.52; Mo(s) -2.09 0.63 0.03; H(l) -4.12 -1.35 2.85; H(l) -2.42 4.23 2.38; H(l) 1.94 2.30 2.70"}, "notes": ["Some of the clean face's values are from a cell of another width."], "run_times": ["a search for a fragment's layers with the learned potential PET-MAD (190 atoms): 2,971 s on 16 vCPUs (AMD EPYC).", "anneals by molecular dynamics, and relaxations with a learned potential, and not DFT (140 atoms): 164 s on one shared H100.", "relaxations with a learned potential, and not DFT, 2 runs (140 to 156 atoms): 1 to 2 s each on one shared H100.", "rev-vdW-DF2 relaxation of a slab in our DFT code, 7 runs (140 to 156 atoms): 162 to 655 s each on 16 vCPUs (AMD EPYC, Intel Xeon).", "rev-vdW-DF2 single point on a slab in our DFT code, with a search for lower electronic states, 3 runs (140 to 156 atoms): 88 to 630 s each on 16 vCPUs (AMD EPYC).", "a search for a fragment's poses with the learned potential PET-MAD (116 atoms): 726 s on 16 vCPUs (AMD EPYC).", "a search for a fragment's poses among spectators with the learned potential PET-MAD (156 atoms): 592 s on 16 vCPUs (Intel Xeon).", "r²SCAN+rVV10 single point on a slab in our DFT code, with a search for lower electronic states, 2 runs (140 to 156 atoms): 330 to 468 s each on 16 vCPUs (AMD EPYC, Intel Xeon).", "optB88-vdW single point on a slab in our DFT code, with a search for lower electronic states, 2 runs (140 to 156 atoms): 108 to 197 s each on 16 vCPUs (AMD EPYC, Intel Xeon).", "RPBE single point on a slab in our DFT code, with a search for lower electronic states, 2 runs (140 to 156 atoms): 78 to 292 s each on 16 vCPUs (AMD EPYC, Intel Xeon).", "rev-vdW-DF2 force constants of an adsorbate by finite differences in our DFT code, 3 runs (156 atoms): 1,339 to 3,736 s each on 16 vCPUs (AMD EPYC, Intel Xeon)."]}